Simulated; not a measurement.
{"title": "Selective deposition: binding and first reactions of Hf(MeCp)₂Me(OMe) [methoxo(methyl)bis(methylcyclopentadienyl)hafnium] on amorphous Al₂O₃ with 7.2 OH per nm²", "notation": "A star marks what is bound to the surface. MeCp is methylcyclopentadienyl, Me is methyl and OMe is methoxo.", "series": [{"series": "Selective deposition: Hf(MeCp)₂Me(OMe) [methoxo(methyl)bis(methylcyclopentadienyl)hafnium] on each surface", "what_changes": "the surface"}, {"series": "Selective deposition: each precursor on amorphous Al₂O₃ with 7.2 OH per nm²", "what_changes": "the precursor"}], "method": {"slab": "The slab was cut from a glass that the learned potential PET-MAD-S 1.6 quenched from the melt, and that r²SCAN+rVV10 relaxed to zero stress. Its lower part is held, and carries three split water molecules. That potential placed the water, and annealed the slab, and r²SCAN+rVV10 then chose among several forms. The cell holds 2 copies of that patch, and the counts and areas in its description are for one. For this record DFT relaxed all but the 104 held atoms of the slab's 222 (Al₇₂H₂₈O₁₂₂), in a periodic cell of 14.95 by 14.84 Å at 92° (2.22 nm²) that is 35 Å high.", "dft": "Plane-wave PAW DFT, with a cutoff of 540 eV (around which the plane waves fade out), the Γ point alone, Gaussian smearing of 0.01 eV and a dipole correction. Each gas is one molecule in a box, at the same cutoff. Structures were converged on r²SCAN+rVV10's own forces, to 0.03 eV/Å unless a doubt says otherwise, by our optimiser, in which a learned potential only chooses the next point. Each energy is then a single point with a search for lower electronic states, magnetic ones included. The values in HSE06-D3(BJ), optB88-vdW, rev-vdW-DF2 and ωB97M-V are such single points on r²SCAN+rVV10's structures, and not those methods' own minima or saddles.", "search_for_poses": "Poses of the whole molecule were proposed by the learned potential PET-MAD-S 1.6.0 and another learned potential, from 240 starts and by brief heating. DFT relaxed 6 of the lowest. The bound state is the lowest that stayed whole, of those and of the reactions' own starts, and a lower one may exist.", "search_for_reactions": "The sorts of reaction were chosen by rule, from the molecule's groups and the face's sites. Each was searched with the potential PET-MAD (PET-MAD-S 1.6, learned from r²SCAN without spin), with D3(BJ) added, from many docked starts at a few sites of each kind and from the lowest poses, by climbing from half-made bonds and by driving them. A second search with a learned potential proposed further paths. DFT followed the likeliest paths of the likeliest sorts, going by their tops and by how firmly their products are held. A product is its own path's, and a lower one may lie at another site. A saddle has a negative curvature in DFT, and was followed down on both sides. No barrier was searched for between the gas, the bound state and a path's own start. A lower path, or another reaction altogether, may exist.", "warnings": "The optimiser's points go through the program's interface for dynamics, which can warn of a trajectory's energy whenever the search jumps to an unrelated structure. A real change of electronic state at a given structure shows against its single point, and is then listed as a doubt.", "states": "All of these are r²SCAN+rVV10's, unless a key names another method. An atom's number is its place in the cell, and a bonded neighbour is any atom within about 1.3 times the sum of the covalent radii, which at a saddle can be a mere contact. Energies count from the surface before the step, with any arriving gas far away. An imaginary wavenumber is from DFT's curvature along a direction that the optimiser's model gave, so its size is a lower limit. A slab's gap and edges are those of the whole thin slab at its k-points, surface states and underside included, so they aren't the material's own. Where a molecule has no bound empty level, its LUMO is a state of its box. The dipole is the whole cell's, and is positive where its positive end is on top. Lists of vibrations hold the other atoms still, and so can give a smaller imaginary one. Positions are those of the molecule and the atoms that hold it, with the vacuum along +z."}, "known_errors": ["This method's transition states missed our check against measurements: r²SCAN+rVV10 put 18 of 19, mostly of small molecules on silicon and metals, lower against the gas than experiments do, and was off by 0.38 eV on average (76% of their mean size, or 3.7 decades in a rate at 250 °C), and rev-vdW-DF2 by 0.30 eV (59%). A second check judged r²SCAN+rVV10's mean errors by pass marks that we fixed beforehand. Its measurements are mostly of small molecules, and its desorptions mostly of weakly bound ones, near 200 K. The 55 free-energy barriers to desorption from metals were 22% off, mostly too high, which passes, but is no better than guessing one value for all (rev-vdW-DF2 was 30% off, mostly too low, and misses). Without Au and Ag r²SCAN+rVV10's error is 32%, which would miss. The 31 on bare oxides and graphite were 18% off, which passes (rev-vdW-DF2 was 29% off, and misses). The 20 prefactors of desorption were 1.5 decades off, mostly too high, which only just passes, but is no better than guessing one value for all. The 16 free-energy barriers to a first reaction on metals were 26% off, mostly too low, which misses (rev-vdW-DF2 was 26% off, mostly too low, and misses). The 14 free-energy barriers to a layer's decomposition on metals were 51% off, mostly too high, which misses, and is no better than guessing one value for all (rev-vdW-DF2 was 50% off, and misses). The worst was four times too high, in a perfect layer that left its fragments no free site, and 3 more layers gave no value. The 10 chances that a precursor reacts at a collision were 4.2 decades off, too high in 8, which misses, and is no better than guessing one value for all (rev-vdW-DF2 was 4.0 decades off, too high in 8, and misses). About half of those references are our estimates from the dose that saturates a face, whereas the calculation is for its best site. The 12 chances that H₂ or CH₄ reacts at a collision with a metal were 1.6 decades off, too high in 12, which passes (rev-vdW-DF2 was 1.0 decades off, too high in 10, and passes). The 43 full layers' densities were 27% off, which misses. On metals the outcome was right for 42 of 43 molecules that react on heating, and 18 of 27 that leave whole, which misses. Another 5 of its slowest cases hadn't ended. No rate was checked for a precursor of Mo, Ru or Hf, on a native oxide, or for any precursor on a layer.", "In r²SCAN+rVV10, 39 bound states moved by 0.02 eV on average (1% of the binding), and by 0.2 eV at most. The tops of 34 fastest reactions moved by 0.11 eV (11% of the barrier): four were lower by 0.1 to 0.5 eV, and three were higher, the worst by 0.8 and 1.2 eV. Once a slower reaction's top fell by 0.5 eV, which made it the fastest. Both searches share their potentials and their rules for sites, so they can miss the same path.", "Outside the rates, energies are electronic ones, extrapolated to no smearing, with no zero-point, thermal or entropy terms and no spin–orbit coupling. They hold for this slab and coverage, and the slab's size wasn't varied for this case.", "The face is one ideal slab, without steps, defects or impurities other than any that its description names, and it carries one such molecule in each cell.", "These are calculated steps on ideal slabs, and no forecast of whether or where a film grows, even where the methods agree. A rule that we built on such steps called 22 of 50 published cases of selective deposition rightly (44%), where always saying “no selectivity” gets 25.", "The Al₂O₃ slab isn't in its lowest form. The values here count from the slab as it was prepared, unless they say otherwise."], "doubts": ["This is one patch of 1.1 nm² of one glass, whose sites differ from each other and from other patches'.", "Some of these results are doubtful; see the notes after them."], "binding": {"value": {"quantity": "adsorption energy, which is negative where it binds. With its sign turned it's the barrier to desorption, if none lies in the way of adsorption", "eV": {"r²SCAN+rVV10": -1.46, "HSE06-D3(BJ)": -1.51, "optB88-vdW": -1.53, "rev-vdW-DF2": -1.17, "ωB97M-V": -1.59}, "agreement": "The slab's 5 methods with dispersion agree on the sign, and span 0.42 eV, or 29% of r²SCAN+rVV10's value."}, "relaxed_poses_above_the_lowest_in_r²SCAN+rVV10_eV": "0.00, 0.06, 0.09, 0.12, 0.13, 0.35. These are the relaxations' own energies, before any search for a lower magnetic state.", "held_by": "1 bond between its O and the face's Al and 1 bond between its Hf and the face's O", "shortest_distances_Å": {"its O to the face's Al": 1.86, "its Hf to the face's O": 2.15}, "its_most_stretched_bond": "Hf–O, by 19%", "states": {"the surface alone": {"bonded_neighbours_Å": {"Al149": "O211 1.71, O179 1.78, O153 1.86, O199 1.90, O158 2.17", "O211": "H214 0.96, Al149 1.71"}, "bader_charges_e": {"Al149": 2.59, "O211": -1.44}, "gap_eV": {"r²SCAN+rVV10": 4.59, "HSE06-D3(BJ)": 5.68}, "band_edges_from_the_vacuum_eV": {"r²SCAN+rVV10": {"highest_filled": -6.72, "lowest_empty": -2.13}, "HSE06-D3(BJ)": {"highest_filled": -7.6, "lowest_empty": -1.92}}, "dipole_e_Å": -0.48}, "the free molecule": {"bonded_neighbours_Å": {"Hf223": "O255 1.93, 11 C at 2.26 to 2.56", "O255": "C254 1.39, Hf223 1.93"}, "bader_charges_e": {"Hf223": 2.27, "O255": -1.24}, "homo_lumo_gap_eV": {"r²SCAN+rVV10": 4.4, "HSE06-D3(BJ)": 5.19}}, "the bound molecule": {"bonded_neighbours_Å": {"Al149": "O179 1.78, O211 1.83, O255 1.86, O199 1.91, O153 1.96", "O211": "H214 0.96, Al149 1.83, Hf223 2.15", "Hf223": "O211 2.15, O255 2.29, 11 C at 2.32 to 2.60", "O255": "C254 1.41, Al149 1.86, Hf223 2.29"}, "bader_charges_e": {"Al149": 2.6, "O211": -1.39, "Hf223": 2.29, "O255": -1.35, "sum over the atoms from the gas": -0.09}, "gap_eV": {"r²SCAN+rVV10": 3.6, "HSE06-D3(BJ)": 4.29}, "dipole_e_Å": -0.13}}, "vibrations": {"method": "r²SCAN+rVV10, harmonic, with imaginary wavenumbers written as negative", "moving_atoms": "C14H21HfO2", "zero_point_energy_less_the_reactants_eV": 0.17, "wavenumbers_per_cm": [3767, 3240, 3237, 3230, 3221, 3217, 3214, 3203, 3202, 3130, 3126, 3089, 3080, 3063, 3057, 3039, 3020, 2998, 2987, 2976, 2951, 1532, 1527, 1511, 1503, 1498, 1492, 1490, 1481, 1471, 1465, 1457, 1444, 1441, 1416, 1412, 1393, 1389, 1386, 1382, 1273, 1267, 1262, 1260, 1196, 1184, 1176, 1104, 1091, 1088, 1075, 1072, 1058, 1056, 1055, 1039, 986, 976, 971, 955, 951, 928, 907, 879, 872, 870, 866, 834, 820, 802, 798, 711, 670, 647, 645, 635, 632, 620, 617, 577, 539, 482, 462, 418, 382, 351, 350, 340, 331, 317, 303, 294, 293, 282, 279, 264, 253, 243, 228, 220, 213, 208, 182, 164, 142, 134, 132, 84, 81, 75, 62, 41, 31, 26]}, "positions_Å": "Al149 2.27 13.90 16.20; O153 0.90 14.73 15.07; O179 3.64 13.15 15.34; O199 2.61 15.78 16.33; O211 1.10 12.63 16.79; H214 0.60 11.99 16.27; Hf223 1.30 12.16 18.88; C224 2.90 10.84 20.35; C225 3.64 11.06 19.17; C226 4.98 11.71 19.08; C227 2.96 10.40 18.11; C228 1.85 9.73 18.65; C229 1.79 10.02 20.03; H230 3.16 11.21 21.33; H231 5.05 12.38 18.23; H232 5.75 10.95 18.94; H233 5.22 12.26 19.99; H234 3.26 10.43 17.07; H235 1.14 9.13 18.10; H236 1.03 9.66 20.72; C237 0.70 14.48 19.78; C238 -0.54 13.87 19.51; C239 -1.55 14.32 18.51; C240 -0.66 12.76 20.40; C241 0.50 12.70 21.20; C242 1.36 13.75 20.80; H243 1.09 15.35 19.27; H244 -1.87 15.35 18.72; H245 -2.45 13.71 18.52; H246 -1.16 14.28 17.48; H247 -1.50 12.09 20.44; H248 0.69 11.98 21.98; H249 2.32 13.99 21.24; C250 -0.59 11.05 18.13; H251 -1.38 11.76 17.87; H252 -0.39 10.45 17.24; H253 -1.01 10.36 18.88; C254 3.64 14.54 18.68; O255 2.75 13.70 17.99; H256 3.17 15.50 18.95; H257 4.53 14.75 18.07; H258 3.98 14.08 19.60"}, "reactions": [{"sort": "exchange of its Me with the face's O–H", "equation": "O–H* + Hf(MeCp)₂Me(OMe) → O–Hf(MeCp)₂(OMe)* + CH₄", "reacting_bonds": {"where_the_path's_search_began": "at an OH bonded to one Al, with that group's own hydrogen", "bonds_to_form": ["H214–C250", "Hf223–O211"], "bonds_to_break": ["O211–H214", "Hf223–C250"]}, "outcome": "One saddle was found on the path.", "values": [{"quantity": "barrier, from the bound molecule to the highest saddle", "eV": {"r²SCAN+rVV10": 0.68, "HSE06-D3(BJ)": 0.71, "optB88-vdW": 0.65, "rev-vdW-DF2": 0.62, "ωB97M-V": 0.82}, "agreement": "The slab's 5 methods with dispersion span 0.20 eV, or 29% of r²SCAN+rVV10's value."}, {"quantity": "energy of the highest saddle, from the reactants apart", "eV": {"r²SCAN+rVV10": -0.78, "HSE06-D3(BJ)": -0.8, "optB88-vdW": -0.88, "rev-vdW-DF2": -0.55, "ωB97M-V": -0.77}, "agreement": "The slab's 5 methods with dispersion agree on the sign, and span 0.33 eV, or 42% of r²SCAN+rVV10's value."}, {"quantity": "reaction energy with all the products on the surface, from the reactants apart", "eV": {"r²SCAN+rVV10": -2.69, "HSE06-D3(BJ)": -2.78, "optB88-vdW": -2.89, "rev-vdW-DF2": -2.49, "ωB97M-V": -2.71}, "agreement": "The slab's 5 methods with dispersion agree on the sign, and span 0.40 eV, or 15% of r²SCAN+rVV10's value."}, {"quantity": "reaction energy with the by-product in the gas, from the reactants apart", "eV": {"r²SCAN+rVV10": -2.42, "HSE06-D3(BJ)": -2.49, "optB88-vdW": -2.55, "rev-vdW-DF2": -2.25, "ωB97M-V": -2.41}, "agreement": "The slab's 5 methods with dispersion agree on the sign, and span 0.30 eV, or 12% of r²SCAN+rVV10's value."}, {"quantity": "desorption energy of the by-product, which includes the surface's relaxation afterwards, with no barrier searched for", "eV": {"r²SCAN+rVV10": 0.27, "HSE06-D3(BJ)": 0.28, "optB88-vdW": 0.34, "rev-vdW-DF2": 0.24, "ωB97M-V": 0.3}, "agreement": "The slab's 5 methods with dispersion agree on the sign, and span 0.10 eV, or 37% of r²SCAN+rVV10's value."}], "states": [{"state": "the path's start", "is": "a minimum", "energy_eV": -1.46, "lengths_Å": {"H214–C250": 2.4, "Hf223–O211": 2.15, "O211–H214": 0.96, "Hf223–C250": 2.32}, "bonded_neighbours_Å": {"O211": "H214 0.96, Al149 1.83, Hf223 2.15", "H214": "O211 0.96", "Hf223": "O211 2.15, O255 2.29, 11 C at 2.32 to 2.60", "C250": "H252 1.09, H251 1.10, H253 1.10, Hf223 2.32"}, "bader_charges_e": {"O211": -1.39, "H214": 0.61, "Hf223": 2.29, "C250": -0.4, "sum over the atoms from the gas": -0.08}, "gap_eV": {"r²SCAN+rVV10": 3.6, "HSE06-D3(BJ)": 4.29}, "dipole_e_Å": -0.14, "other_bonds_since_the_reactants": "Al149–O255 formed, and Al149–O158 parted"}, {"state": "the saddle", "is": "a saddle", "energy_eV": -0.78, "lengths_Å": {"H214–C250": 1.44, "Hf223–O211": 2.06, "O211–H214": 1.16, "Hf223–C250": 2.57}, "angles_deg": {"O211–H214–C250": 165, "Hf223–C250–H214": 54, "H214–O211–Hf223": 74, "C250–Hf223–O211": 67}, "imaginary_wavenumber_per_cm": 1132, "bonded_neighbours_Å": {"O211": "H214 1.16, Al149 1.78, Hf223 2.06", "H214": "O211 1.16, Hf223 2.07", "Hf223": "O211 2.06, O255 2.19, H214 2.07, 11 C at 2.49 to 2.59", "C250": "H253 1.09, H251 1.09, H252 1.10, Hf223 2.57"}, "bader_charges_e": {"O211": -1.42, "H214": 0.5, "Hf223": 2.33, "C250": -0.46}, "gap_eV": {"r²SCAN+rVV10": 4.02, "HSE06-D3(BJ)": 4.68}, "dipole_e_Å": 0.23, "other_bonds_since_the_reactants": "Al149–O255 formed, and Al149–O158 parted"}, {"state": "the path's end", "is": "a minimum", "energy_eV": -2.69, "lengths_Å": {"H214–C250": 1.09, "Hf223–O211": 1.94, "O211–H214": 3.41, "Hf223–C250": 4.7}, "bonded_neighbours_Å": {"O211": "Al149 1.71, Hf223 1.94", "H214": "C250 1.09", "Hf223": "O211 1.94, O255 1.97, 10 C at 2.52 to 2.60", "C250": "H253 1.09, H252 1.09, H214 1.09, H251 1.09"}, "bader_charges_e": {"O211": -1.47, "H214": 0.02, "Hf223": 2.41, "C250": 0.0}, "gap_eV": {"r²SCAN+rVV10": 3.23, "HSE06-D3(BJ)": 3.89}, "dipole_e_Å": -0.41}, {"state": "the surface after the step", "is": "a minimum", "lengths_Å": {"Hf223–O211": 1.94}, "bonded_neighbours_Å": {"O211": "Al149 1.71, Hf223 1.94", "Hf223": "O211 1.94, O255 1.97, 10 C at 2.51 to 2.60"}, "bader_charges_e": {"O211": -1.47, "Hf223": 2.41}, "gap_eV": {"r²SCAN+rVV10": 3.21, "HSE06-D3(BJ)": 3.87}, "band_edges_from_the_vacuum_eV": {"r²SCAN+rVV10": {"highest_filled": -5.29, "lowest_empty": -2.08}, "HSE06-D3(BJ)": {"highest_filled": -5.73, "lowest_empty": -1.86}}, "dipole_e_Å": -0.42}, {"state": "the leaving gas", "is": "a molecule of CH₄", "lengths_Å": {"H214–C250": 1.09}, "bonded_neighbours_Å": {"H214": "C250 1.09", "C250": "H252 1.09, H253 1.09, H214 1.09, H251 1.09"}, "bader_charges_e": {"H214": -0.01, "C250": 0.02}, "homo_lumo_gap_eV": {"r²SCAN+rVV10": 9.73, "HSE06-D3(BJ)": 10.18}}], "vibrations_at_its_top": {"method": "r²SCAN+rVV10, harmonic, with imaginary wavenumbers written as negative", "moving_atoms": "C14H21HfO2", "zero_point_energy_less_the_reactants_eV": 0.02, "wavenumbers_per_cm": [3243, 3228, 3223, 3222, 3217, 3213, 3205, 3197, 3132, 3126, 3110, 3088, 3085, 3075, 3051, 3015, 3004, 2995, 2993, 2937, 1793, 1528, 1527, 1512, 1509, 1498, 1490, 1489, 1473, 1470, 1464, 1464, 1444, 1443, 1415, 1410, 1393, 1391, 1385, 1382, 1271, 1268, 1264, 1258, 1193, 1186, 1170, 1097, 1092, 1089, 1075, 1073, 1069, 1059, 1057, 1053, 1038, 988, 979, 958, 950, 933, 910, 883, 873, 871, 870, 843, 824, 808, 804, 799, 647, 645, 637, 633, 630, 625, 618, 582, 538, 451, 378, 352, 347, 344, 331, 314, 308, 303, 290, 287, 278, 273, 264, 248, 235, 232, 228, 204, 195, 177, 162, 148, 134, 126, 96, 86, 70, 66, 42, 34, 29, -1135]}, "positions_Å": {"the saddle": "Al149 2.24 13.94 16.18; O211 0.94 12.88 16.79; H214 0.02 12.23 17.09; Hf223 1.28 12.29 18.74; C224 2.50 10.52 20.13; C225 3.39 10.83 19.08; C226 4.80 11.29 19.22; C227 2.76 10.44 17.87; C228 1.51 9.87 18.18; C229 1.33 9.94 19.58; H230 2.70 10.70 21.18; H231 5.09 11.95 18.40; H232 5.48 10.43 19.19; H233 4.97 11.80 20.17; H234 3.17 10.60 16.88; H235 0.80 9.50 17.46; H236 0.48 9.60 20.14; C237 0.85 14.57 19.78; C238 -0.44 14.05 19.55; C239 -1.48 14.61 18.64; C240 -0.57 12.90 20.39; C241 0.61 12.75 21.14; C242 1.51 13.76 20.74; H243 1.27 15.43 19.28; H244 -1.66 15.66 18.87; H245 -2.43 14.09 18.73; H246 -1.19 14.52 17.59; H247 -1.45 12.28 20.45; H248 0.79 11.98 21.87; H249 2.50 13.92 21.14; C250 -0.96 11.44 17.79; H251 -1.81 12.12 17.78; H252 -1.01 10.78 16.92; H253 -1.06 10.80 18.66; C254 3.87 14.35 18.61; O255 2.87 13.59 17.98; H256 3.48 15.31 18.97; H257 4.69 14.56 17.91; H258 4.29 13.83 19.47", "the surface after the step": "Al149 2.12 13.89 15.86; O211 1.40 13.12 17.20; Hf223 1.91 12.53 18.97; C224 2.41 10.28 20.14; C225 3.40 10.42 19.14; C226 4.87 10.53 19.36; C227 2.74 10.41 17.88; C228 1.35 10.24 18.11; C229 1.15 10.16 19.50; H230 2.59 10.26 21.20; H231 5.32 11.21 18.64; H232 5.35 9.55 19.25; H233 5.09 10.90 20.36; H234 3.22 10.59 16.93; H235 0.59 10.23 17.34; H236 0.20 10.02 20.00; C237 0.98 14.77 19.79; C238 -0.16 14.00 19.49; C239 -1.18 14.27 18.44; C240 -0.17 12.90 20.38; C241 0.95 13.01 21.25; C242 1.66 14.18 20.89; H243 1.30 15.66 19.26; H244 -1.71 15.21 18.64; H245 -1.94 13.49 18.39; H246 -0.72 14.32 17.45; H247 -0.93 12.14 20.42; H248 1.20 12.34 22.05; H249 2.57 14.53 21.34; C254 4.43 14.47 18.99; O255 3.74 13.27 18.98; H256 3.79 15.32 19.29; H257 4.84 14.70 18.00; H258 5.27 14.44 19.69"}}, {"sort": "exchange of its OMe with the face's O–H", "equation": "O–H* + Hf(MeCp)₂Me(OMe) → O–Hf(MeCp)₂Me* + MeOH", "reacting_bonds": {"where_the_path's_search_began": "at an OH bonded to one Al, with that group's own hydrogen", "bonds_to_form": ["H214–O255", "Hf223–O211"], "bonds_to_break": ["O211–H214"], "bonds_free_to_break_or_stay": ["Hf223–O255"]}, "outcome": "Two saddles were found on the path. Another proposed path has a saddle 0.10 eV lower in r²SCAN+rVV10, but was passed over, as its product was poorer or its other stages higher or not found.", "values": [{"quantity": "barrier, from the bound molecule to the highest saddle", "eV": {"r²SCAN+rVV10": 0.76, "HSE06-D3(BJ)": 0.7, "optB88-vdW": 0.65, "rev-vdW-DF2": 0.65, "ωB97M-V": 0.81}, "agreement": "The slab's 5 methods with dispersion span 0.16 eV, or 21% of r²SCAN+rVV10's value."}, {"quantity": "energy of the highest saddle, from the reactants apart", "eV": {"r²SCAN+rVV10": -0.71, "HSE06-D3(BJ)": -0.82, "optB88-vdW": -0.88, "rev-vdW-DF2": -0.52, "ωB97M-V": -0.78}, "agreement": "The slab's 5 methods with dispersion agree on the sign, and span 0.36 eV, or 51% of r²SCAN+rVV10's value."}, {"quantity": "reaction energy with all the products on the surface, from the reactants apart", "eV": {"r²SCAN+rVV10": -1.43, "HSE06-D3(BJ)": -1.57, "optB88-vdW": -1.59, "rev-vdW-DF2": -1.25, "ωB97M-V": -1.49}, "agreement": "The slab's 5 methods with dispersion agree on the sign, and span 0.34 eV, or 24% of r²SCAN+rVV10's value."}, {"quantity": "reaction energy with the by-product in the gas, from the reactants apart", "eV": {"r²SCAN+rVV10": -0.82, "HSE06-D3(BJ)": -1.02, "optB88-vdW": -0.97, "rev-vdW-DF2": -0.72, "ωB97M-V": -0.92}, "agreement": "The slab's 5 methods with dispersion agree on the sign, and span 0.30 eV, or 37% of r²SCAN+rVV10's value."}, {"quantity": "desorption energy of the by-product, which includes the surface's relaxation afterwards, with no barrier searched for", "eV": {"r²SCAN+rVV10": 0.61, "HSE06-D3(BJ)": 0.55, "optB88-vdW": 0.62, "rev-vdW-DF2": 0.53, "ωB97M-V": 0.57}, "agreement": "The slab's 5 methods with dispersion agree on the sign, and span 0.09 eV, or 15% of r²SCAN+rVV10's value."}], "notes": ["Where two minima follow each other on the path, the saddle between them wasn't located. They can differ in conformation or in bonding."], "states": [{"state": "saddle 1", "is": "a saddle", "energy_eV": -0.71, "lengths_Å": {"H214–O255": 1.7, "Hf223–O211": 2.75, "O211–H214": 0.98, "Hf223–O255": 2.02}, "angles_deg": {"O211–H214–O255": 139, "Hf223–O255–H214": 88, "H214–O211–Hf223": 71, "O255–Hf223–O211": 62}, "imaginary_wavenumber_per_cm": 37, "bonded_neighbours_Å": {"O211": "H214 0.98, Al149 1.72", "H214": "O211 0.98", "Hf223": "O255 2.02, 11 C at 2.31 to 2.61", "O255": "C254 1.39, Hf223 2.02"}, "bader_charges_e": {"O211": -1.47, "H214": 0.62, "Hf223": 2.31, "O255": -1.25}, "gap_eV": {"r²SCAN+rVV10": 3.14, "HSE06-D3(BJ)": 3.84}, "dipole_e_Å": -0.44}, {"state": "the path's end", "is": "a minimum", "energy_eV": -1.43, "lengths_Å": {"H214–O255": 0.97, "Hf223–O211": 1.92, "O211–H214": 4.31, "Hf223–O255": 5.43}, "bonded_neighbours_Å": {"O211": "Al149 1.71, Hf223 1.92", "H214": "O255 0.97", "Hf223": "O211 1.92, 11 C at 2.27 to 2.57", "O255": "H214 0.97, C254 1.42"}, "bader_charges_e": {"O211": -1.46, "H214": 0.6, "Hf223": 2.29, "O255": -1.17}, "gap_eV": {"r²SCAN+rVV10": 3.36, "HSE06-D3(BJ)": 4.02}, "dipole_e_Å": -0.34}, {"state": "the surface after the step", "is": "a minimum", "lengths_Å": {"Hf223–O211": 1.92}, "bonded_neighbours_Å": {"O211": "Al149 1.71, Hf223 1.92", "Hf223": "O211 1.92, 11 C at 2.27 to 2.57"}, "bader_charges_e": {"O211": -1.46, "Hf223": 2.29}, "gap_eV": {"r²SCAN+rVV10": 3.29, "HSE06-D3(BJ)": 3.96}, "band_edges_from_the_vacuum_eV": {"r²SCAN+rVV10": {"highest_filled": -5.4, "lowest_empty": -2.11}, "HSE06-D3(BJ)": {"highest_filled": -5.84, "lowest_empty": -1.88}}, "dipole_e_Å": -0.45}]}, {"sort": "scission of its Hf–Me bond", "equation": "Hf(MeCp)₂Me(OMe) → Hf(MeCp)₂(OMe)* + Me*", "reacting_bonds": {"where_the_path's_search_began": "with the molecule's Hf brought to an OH bonded to one Al, and its C to an Al atom bonded to four O, across the bond between those", "bonds_to_form": ["Hf223–O205", "C250–Al167"], "bonds_to_break": ["Hf223–C250"], "bonds_free_to_break_or_stay": ["O205–Al167"]}, "outcome": "One saddle was found on the path.", "values": [{"quantity": "barrier, from the bound molecule to the highest saddle", "eV": {"r²SCAN+rVV10": 1.11, "HSE06-D3(BJ)": 1.1, "optB88-vdW": 1.19, "rev-vdW-DF2": 1.15, "ωB97M-V": 1.19}, "agreement": "The slab's 5 methods with dispersion span 0.09 eV, or 8% of r²SCAN+rVV10's value."}, {"quantity": "energy of the highest saddle, from the reactants apart", "eV": {"r²SCAN+rVV10": -0.35, "HSE06-D3(BJ)": -0.42, "optB88-vdW": -0.34, "rev-vdW-DF2": -0.02, "ωB97M-V": -0.4}, "agreement": "The slab's 5 methods with dispersion agree on the sign, and span 0.40 eV, or 114% of r²SCAN+rVV10's value."}, {"quantity": "reaction energy with all the products on the surface, from the reactants apart", "eV": {"r²SCAN+rVV10": -0.76, "HSE06-D3(BJ)": -0.86, "optB88-vdW": -0.8, "rev-vdW-DF2": -0.45, "ωB97M-V": -0.89}, "agreement": "The slab's 5 methods with dispersion agree on the sign, and span 0.44 eV, or 58% of r²SCAN+rVV10's value."}], "states": [{"state": "the saddle", "is": "a saddle", "energy_eV": -0.35, "lengths_Å": {"Hf223–O205": 2.15, "C250–Al167": 2.27, "Hf223–C250": 2.6, "O205–Al167": 1.78}, "angles_deg": {"C250–Hf223–O205": 70, "Al167–O205–Hf223": 119, "Hf223–C250–Al167": 88, "O205–Al167–C250": 84}, "imaginary_wavenumber_per_cm": 79, "bonded_neighbours_Å": {"Al167": "O205 1.78, O173 1.83, O200 1.86, O154 1.87, C250 2.27", "O205": "H207 0.96, Al167 1.78, Hf223 2.15", "Hf223": "O255 2.10, O205 2.15, 11 C at 2.50 to 2.69", "C250": "H251 1.09, H253 1.09, H252 1.10, Al167 2.27, Hf223 2.60"}, "bader_charges_e": {"Al167": 2.58, "O205": -1.4, "Hf223": 2.37, "C250": -0.61, "sum over the atoms from the gas": 0.0}, "gap_eV": {"r²SCAN+rVV10": 3.6, "HSE06-D3(BJ)": 4.27}, "dipole_e_Å": -0.08}, {"state": "the path's end", "is": "a minimum", "energy_eV": -0.76, "lengths_Å": {"Hf223–O205": 2.12, "C250–Al167": 2.0, "Hf223–C250": 3.82, "O205–Al167": 1.86}, "bonded_neighbours_Å": {"Al167": "O154 1.81, O173 1.84, O205 1.86, C250 2.00", "O205": "H207 0.99, Al167 1.86, Hf223 2.12", "Hf223": "O255 1.97, O205 2.12, 10 C at 2.44 to 2.58", "C250": "H253 1.09, H251 1.09, H252 1.10, Al167 2.00"}, "bader_charges_e": {"Al167": 2.53, "O205": -1.43, "Hf223": 2.37, "C250": -0.67, "sum over the atoms from the gas": 0.01}, "gap_eV": {"r²SCAN+rVV10": 3.87, "HSE06-D3(BJ)": 4.68}, "dipole_e_Å": 0.2, "other_bonds_since_the_reactants": "Al124–O200 and O138–H216 formed, and O158–H216 and Al167–O200 parted"}], "notes_on_the_results": {"doubts": ["By the path's end, O158–H216 parted too. The energies include that."]}}], "rates": {"about": "Rates are by transition-state theory, from each named method's energies on r²SCAN+rVV10's structures, with a value for each temperature. The spread is the range of the methods' logarithms. rev-vdW-DF2 and optB88-vdW are close kin, so their agreement shows little. Gases are ideal, with their translation, rigid rotation, symmetry number and spin. Calculated vibrations are r²SCAN+rVV10's harmonic ones, of the whole molecule and of the surface's light atoms that it engages. A small imaginary one counts as real, and any under 50 cm⁻¹ is raised to that. Estimated vibrations come from a rule of ours, which turns a gas's rigid motions into soft vibrations and is fitted to calculated ones, so their prefactors are only typical ones. On 919 calculated states, most of them outside that fit, it misses the free energy's thermal part by 12% on average (about 13-fold in a rate at 280 °C), and by far more with bulky ligands, so it's shifted to match a like calculated state where there is one. Every site is taken to cover 0.2 nm², to match the calculated one, to ignore its neighbours and to trap each molecule that strikes it while it's empty. Desorption follows from that by detailed balance. “At once” marks a constant over kT/h, about 10¹³ s⁻¹, where this theory fails and no spread is given. A reaction's rate is how fast an unreacted site is converted for good, if that were its only reaction. A product can fall back until its by-product leaves, or until a further step uses it up, which is assumed to take a second. Only the time that a site spends unreacted is counted, so a rate can exceed that step's. The rate includes the wait for a molecule, so it can't exceed the collisions, and methods that all reach that limit may still differ on the barrier. Tunnelling, other conformers and a weakly bound molecule's free gliding are left out, so the spread isn't the whole error. These are single steps on an ideal face, and not rates of growth.", "celsius": [150, 250, 350, 450], "gas_pressure_Pa": 10, "log10_collisions_with_a_site_per_second": [4.1, 4.1, 4.0, 4.0], "the_whole_molecule": {"vibrations": "calculated", "entropy_of_adsorption_J_per_mol_K_at_250_C_and_1_bar": -284, "desorption": {"log10_prefactor_per_second_at_250_C": 22.7, "arrhenius_activation_energy_eV_at_250_C": {"r²SCAN+rVV10": 1.31, "rev-vdW-DF2": 1.02, "optB88-vdW": 1.38, "HSE06-D3(BJ)": 1.36, "ωB97M-V": 1.44}, "log10_rate_constant_per_second": {"r²SCAN+rVV10": [7.1, 10.1, 12.1, "at once"], "rev-vdW-DF2": [10.5, 12.9, "at once", "at once"], "optB88-vdW": [6.3, 9.4, 11.5, 13.0], "HSE06-D3(BJ)": [6.4, 9.6, 11.6, 13.1], "ωB97M-V": [5.5, 8.8, 11.0, 12.6], "spread": [5.0, 4.1, null, null]}}, "log10_share_of_sites_taken_if_it_did_not_react": {"r²SCAN+rVV10": [-2.9, -6.0, -8.0, -9.5], "rev-vdW-DF2": [-6.4, -8.8, -10.4, -11.5], "optB88-vdW": [-2.1, -5.3, -7.5, -9.0], "HSE06-D3(BJ)": [-2.3, -5.5, -7.6, -9.1], "ωB97M-V": [-1.4, -4.8, -7.0, -8.6], "spread": [5.0, 4.0, 3.4, 2.9]}}, "reactions": [{"equation": "O–H* + Hf(MeCp)₂Me(OMe) → O–Hf(MeCp)₂(OMe)* + CH₄", "vibrations": "calculated", "over_its_transition_state_from_the_bound_molecule": {"log10_prefactor_per_second_at_250_C": 13.2, "arrhenius_activation_energy_eV_at_250_C": {"r²SCAN+rVV10": 0.56, "rev-vdW-DF2": 0.5, "optB88-vdW": 0.53, "HSE06-D3(BJ)": 0.6, "ωB97M-V": 0.7}, "log10_rate_constant_per_second": {"r²SCAN+rVV10": [6.5, 7.8, 8.7, 9.3], "rev-vdW-DF2": [7.2, 8.4, 9.2, 9.7], "optB88-vdW": [6.9, 8.1, 8.9, 9.5], "HSE06-D3(BJ)": [6.1, 7.5, 8.4, 9.1], "ωB97M-V": [4.9, 6.5, 7.6, 8.4], "spread": [2.3, 1.9, 1.6, 1.3]}}, "log10_reverse_rate_constant_per_second": {"r²SCAN+rVV10": [-13.1, -9.0, -6.2, -4.1], "rev-vdW-DF2": [-13.5, -9.3, -6.5, -4.4], "optB88-vdW": [-14.3, -10.0, -7.0, -4.9], "HSE06-D3(BJ)": [-14.0, -9.7, -6.8, -4.6], "ωB97M-V": [-13.4, -9.2, -6.4, -4.3], "spread": [1.2, 1.0, 0.8, 0.8]}, "desorption_of_its_by_product": {"log10_prefactor_per_second_at_250_C": 13.6, "arrhenius_activation_energy_eV_at_250_C": {"r²SCAN+rVV10": 0.16, "rev-vdW-DF2": 0.13, "optB88-vdW": 0.23, "HSE06-D3(BJ)": 0.17, "ωB97M-V": 0.19}, "log10_rate_constant_per_second": {"r²SCAN+rVV10": [11.7, 12.1, 12.3, 12.5], "rev-vdW-DF2": [12.0, 12.4, 12.5, 12.7], "optB88-vdW": [10.9, 11.4, 11.8, 12.0], "HSE06-D3(BJ)": [11.5, 11.9, 12.2, 12.4], "ωB97M-V": [11.4, 11.8, 12.1, 12.3], "spread": [1.1, 1.0, 0.7, 0.7]}}, "log10_chance_that_a_colliding_molecule_reacts_before_it_leaves": {"r²SCAN+rVV10": [-0.6, -2.3, -3.4, -4.2], "rev-vdW-DF2": [-3.3, -4.5, -5.3, -5.8], "optB88-vdW": [-0.1, -1.3, -2.6, -3.5], "HSE06-D3(BJ)": [-0.5, -2.1, -3.2, -4.0], "ωB97M-V": [-0.7, -2.3, -3.4, -4.2], "spread": [3.2, 3.2, 2.7, 2.3]}, "log10_rate_per_site_per_second_if_it_were_the_only_reaction": {"r²SCAN+rVV10": [3.5, 1.8, 0.6, -0.2], "rev-vdW-DF2": [0.8, -0.4, -1.2, -1.8], "optB88-vdW": [4.0, 2.8, 1.4, 0.5], "HSE06-D3(BJ)": [3.6, 2.0, 0.8, 0.0], "ωB97M-V": [3.4, 1.8, 0.6, -0.2], "spread": [3.2, 3.2, 2.6, 2.3]}}, {"equation": "O–H* + Hf(MeCp)₂Me(OMe) → O–Hf(MeCp)₂Me* + MeOH", "vibrations": "calculated and estimated", "over_its_transition_state_from_the_bound_molecule": {"log10_prefactor_per_second_at_250_C": 14.2, "log10_rate_constant_per_second": {"r²SCAN+rVV10": [5.7, 7.3, 8.4, 9.2], "rev-vdW-DF2": [6.9, 8.3, 9.3, 10.0], "optB88-vdW": [6.9, 8.3, 9.2, 9.9], "HSE06-D3(BJ)": [6.4, 7.9, 8.9, 9.6], "ωB97M-V": [5.0, 6.7, 7.9, 8.8], "spread": [1.9, 1.6, 1.4, 1.2]}}, "log10_rate_per_site_per_second_if_it_were_the_only_reaction": {"r²SCAN+rVV10": [2.7, 1.3, 0.4, -0.3], "rev-vdW-DF2": [0.5, -0.5, -1.1, -1.6], "optB88-vdW": [4.0, 2.9, 1.8, 0.9], "HSE06-D3(BJ)": [3.8, 2.4, 1.3, 0.5], "ωB97M-V": [3.4, 2.0, 0.9, 0.2], "spread": [3.5, 3.4, 2.9, 2.5]}}, {"equation": "Hf(MeCp)₂Me(OMe) → Hf(MeCp)₂(OMe)* + Me*", "note": "By r²SCAN+rVV10 at 150 °C its product mostly falls back, so its rate rests on the assumed further step, and would be higher if that is quicker.", "vibrations": "calculated and estimated", "over_its_transition_state_from_the_bound_molecule": {"log10_prefactor_per_second_at_250_C": 13.2, "log10_rate_constant_per_second": {"r²SCAN+rVV10": [0.8, 3.2, 4.8, 5.9], "rev-vdW-DF2": [0.3, 2.8, 4.5, 5.7], "optB88-vdW": [-0.1, 2.4, 4.2, 5.4], "HSE06-D3(BJ)": [0.9, 3.3, 4.9, 6.0], "ωB97M-V": [-0.2, 2.4, 4.1, 5.4], "spread": [1.1, 0.9, 0.8, 0.6]}}, "log10_rate_per_site_per_second_if_it_were_the_only_reaction": {"r²SCAN+rVV10": [-9.9, -11.6, -12.7, -13.5], "rev-vdW-DF2": [-13.5, -14.5, -15.2, -15.7], "optB88-vdW": [-9.4, -11.2, -12.4, -13.2], "HSE06-D3(BJ)": [-8.6, -10.5, -11.8, -12.8], "ωB97M-V": [-8.3, -10.3, -11.7, -12.6], "spread": [5.2, 4.2, 3.5, 3.1]}}]}, "notes_on_the_results": {"doubts": ["The face has rearranged under the bound molecule, in that 1 of its Al–O bonds parted. The binding includes that, and no barrier to it was searched for."]}, "run_times": ["placing of the adsorbate's starts, by geometry alone: 16 s on 4 vCPUs (AMD EPYC).", "relaxations with a learned potential, and not DFT, 2 runs (258 atoms): 2 to 107 s each on one shared H100.", "anneals by molecular dynamics, and relaxations with a learned potential, and not DFT, 4 runs (252 to 258 atoms): 21 to 65 s each on one shared H100.", "search for poses with the learned potential PET-MAD-S 1.6.0 and D3 (258 atoms): 5,602 s on 16 vCPUs (AMD EPYC).", "r²SCAN+rVV10 relaxation, with the learned potential PET-MAD choosing the steps, 15 runs (222 to 258 atoms): 76 to 291 s each on 16 vCPUs (AMD EPYC, Intel Xeon).", "r²SCAN+rVV10 single point, with a search for lower electronic states, 22 runs (222 to 258 atoms): 101 to 861 s each on 16 vCPUs (AMD EPYC, Intel Xeon).", "r²SCAN+rVV10 relaxation of a molecule in the DFT code, with the learned potential PET-MAD choosing the steps (36 atoms): 74 s on 16 vCPUs (AMD EPYC).", "r²SCAN+rVV10 single point of a molecule in the DFT code, with a search for lower electronic states (36 atoms): 57 s on 16 vCPUs (AMD EPYC).", "search for the step's paths with the learned potential PET-MAD and D3(BJ), 3 runs (258 atoms): 15,700 to 18,380 s each on 16 vCPUs (AMD EPYC).", "first guesses at the step's saddles with the learned potential PET-MAD and D3(BJ), 3 runs (258 atoms): 1,479 to 1,987 s each on 16 vCPUs (AMD EPYC).", "searches for saddles and their ends with a learned potential, and not DFT, 9 runs (258 atoms): 23 to 541 s each on one shared H100.", "turning groups about their bonds, with no energies, 3 runs: 4 to 5 s each on 4 vCPUs (AMD EPYC).", "checks of the proposed structures with the learned potential PET-MAD and D3(BJ), 3 runs (258 atoms): 1,208 to 1,734 s each on 8 vCPUs (AMD EPYC).", "r²SCAN+rVV10 search for saddles and their ends in the DFT code, with the learned potential PET-MAD choosing the steps, 3 runs (258 atoms): 3,055 to 5,208 s each on 16 vCPUs (AMD EPYC).", "r²SCAN+rVV10 relaxation of a molecule in the DFT code, with the learned potential PET-MAD choosing the steps, 2 runs (5 to 6 atoms): 19 to 23 s each on 8 vCPUs (AMD EPYC).", "r²SCAN+rVV10 single point of a molecule in the DFT code, with a search for lower electronic states, 2 runs (5 to 6 atoms): 17 to 20 s each on 8 vCPUs (AMD EPYC).", "rev-vdW-DF2 single point of a molecule in the DFT code, with a search for lower electronic states (36 atoms): 27 s on 16 vCPUs (AMD EPYC).", "optB88-vdW single point of a molecule in the DFT code, with a search for lower electronic states (36 atoms): 40 s on 16 vCPUs (Intel Xeon).", "HSE06-D3(BJ) single point of a molecule in the DFT code, with a search for lower electronic states (36 atoms): 16 s on one H200.", "ωB97M-V single point of a molecule in the DFT code, with a search for lower electronic states (36 atoms): 22 s on one H200.", "rev-vdW-DF2 single point of a molecule in the DFT code, with a search for lower electronic states, 2 runs (5 to 6 atoms): 34 to 44 s each on 8 vCPUs (Intel Xeon).", "optB88-vdW single point of a molecule in the DFT code, with a search for lower electronic states, 2 runs (5 to 6 atoms): 12 to 25 s each on 8 vCPUs (AMD EPYC, Intel Xeon).", "HSE06-D3(BJ) single point of a molecule in the DFT code, with a search for lower electronic states, 2 runs (5 to 6 atoms): 12 to 26 s each on 8 vCPUs (AMD EPYC, Intel Xeon).", "ωB97M-V single point of a molecule in the DFT code, with a search for lower electronic states, 2 runs (5 to 6 atoms): 30 to 103 s each on 8 vCPUs (AMD EPYC, Intel Xeon).", "rev-vdW-DF2 single point, with a search for lower electronic states, 2 runs (222 to 258 atoms): 118 to 128 s each on 16 vCPUs (AMD EPYC).", "optB88-vdW single point, with a search for lower electronic states, 2 runs (222 to 258 atoms): 133 to 164 s each on 16 vCPUs (AMD EPYC, Intel Xeon).", "HSE06-D3(BJ) single point, with a search for lower electronic states (222 atoms): 18 s on one H200.", "ωB97M-V single point, with a search for lower electronic states (222 atoms): 64 s on one H200.", "rev-vdW-DF2 single points on 5 structures in the DFT code, with a search for lower electronic states (258 atoms): 1,017 s on 16 vCPUs (Intel Xeon).", "optB88-vdW single points on 5 structures in the DFT code, with a search for lower electronic states (258 atoms): 1,370 s on 16 vCPUs (Intel Xeon).", "HSE06-D3(BJ) single points on 5 structures in the DFT code, with a search for lower electronic states (258 atoms): 123 s on one H100.", "ωB97M-V single points on 5 structures in the DFT code, with a search for lower electronic states (258 atoms): 417 s on one H100.", "rev-vdW-DF2 single points on 4 structures in the DFT code, with a search for lower electronic states (258 atoms): 455 s on 16 vCPUs (AMD EPYC).", "optB88-vdW single points on 4 structures in the DFT code, with a search for lower electronic states (258 atoms): 454 s on 16 vCPUs (AMD EPYC).", "HSE06-D3(BJ) single points on 4 structures in the DFT code, with a search for lower electronic states (258 atoms): 84 s on one H200.", "ωB97M-V single points on 4 structures in the DFT code, with a search for lower electronic states (258 atoms): 330 s on one H200.", "rev-vdW-DF2 single points on 3 structures in the DFT code, with a search for lower electronic states (258 atoms): 370 s on 16 vCPUs (AMD EPYC).", "optB88-vdW single points on 3 structures in the DFT code, with a search for lower electronic states (258 atoms): 419 s on 16 vCPUs (AMD EPYC).", "HSE06-D3(BJ) single points on 3 structures in the DFT code, with a search for lower electronic states (258 atoms): 64 s on one H200.", "ωB97M-V single points on 3 structures in the DFT code, with a search for lower electronic states (258 atoms): 265 s on one H200.", "r²SCAN+rVV10 force constants by finite differences in the DFT code, 17 runs (36 to 258 atoms): 240 to 6,867 s each on 16 vCPUs (AMD EPYC, Intel Xeon).", "HSE06-D3(BJ) single point, with a search for lower electronic states (258 atoms): 26 s on one H100.", "ωB97M-V single point, with a search for lower electronic states (258 atoms): 89 s on one H100.", "r²SCAN+rVV10 force constants by finite differences in the DFT code (5 atoms): 911 s on 8 vCPUs (Intel Xeon)."]}